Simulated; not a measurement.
{"property": "formation energy and charge levels of a defect in a 2D semiconductor or insulator", "host": "monolayer PtSe₂ (1T)", "formula": "PtSe2", "defect": "Bi on a site of Pt", "symbol": "Bi_Pt", "series": ["Atoms on a site of Pt, in monolayer PtSe₂, with what is put in changing", "Monolayers with Bi on the site of a cation, with the host changing"], "method": "Plane-wave PAW DFT in our DFT code, on a free-standing monolayer that repeats only in its plane, with no symmetry and no vibrations. r²SCAN+rVV10 made 52 rough relaxations in a cell of 36 sites at one k-point, from different sites, remade bonds, random moves and net spins, and from the lowest neutral shapes among 120 relaxations in a learned potential. The search had no starts from the learned potential PET-MAD. In 3,051 other cases its starts gave a neutral form over 0.1 eV (4% of a typical gap) below the other first starts' in 1.0%, and such a form of another defect in 2.4%. That test covered only neutral states. r²SCAN+rVV10 relaxed the lowest few at each charge in the main cell of 75 sites at Γ, and HSE06, which has no dispersion here, relaxed the lowest few of those, and each charge's shape at the next. r²SCAN+rVV10 also tried HSE06's lowest. rev-vdW-DF2 relaxed only r²SCAN+rVV10's lowest, or failing that HSE06's. Each of these three functionals has its own lattice, which is held. Forces were brought under 0.025 eV/Å. The charges from −2 to +2 were tried. The screened hybrid is a single point on HSE06's structure. It is r²SCAN with a share of exact exchange that follows the sheet's calculated screening, from 6% at short range to 100% at long range. Spin–orbit coupling is only in the values that name it, which are single points with any moment along the normal. Each listed charge's lowest state in the main cell was tested by our DFT code's search for lower electronic states. A charged cell is corrected to a lone defect by our own form of the dielectric-slab correction (after Komsa and others, Phys. Rev. X 4, 031044), with r²SCAN+rVV10's static polarisabilities and the far atoms' potentials.", "lab_check_and_known_error": "This kind missed its lab check for levels, sites and ionisation energies, and passed it for the type of doping. The levels were measured by tunnelling in Mo and W dichalcogenides on substrates, while these sheets are free, and are themselves uncertain by 0.1 to 0.35 eV. With spin–orbit shifts added, HSE06's one-electron levels missed 21 measured depths by 0.30 eV on average (14% of the gap, against a mark of 10%), mostly by being shallower, and ordered 87% of clearly different pairs rightly. Its charge transition levels missed 12 by 0.29 eV (15%), the screened hybrid's by 0.27 (14%), and both ordered only 55% rightly. HSE06 had the measured type of doping in 24 of 26 cases, and the site, shape or spin in 10 of 14, some of them measured on thicker crystals, and two hosts' ionisation energies missed by 3% on average. Before doubtful measurements were set aside those were 25 of 29, 10 of 15 and, for three hosts, 6%. No formation energy was checked against a measurement. In r²SCAN+rVV10, and mostly in Mo and W dichalcogenides, a cell about twice as large moved formation energies and levels by 0.02 eV on average (under 1% of the mean energy or gap), though a shallow carrier's can move by 0.2. In that functional VASP repeated 49 formation energies to 0.02 eV on average (0.7% of their mean size), and 99 levels to under 0.01 eV (0.3% of the gap). In 59 cases from across this kind, a search with three times the starts found an HSE06 state that was over 0.1 eV lower (4% of a typical gap) at 10 of 195 charges, by up to 0.85 eV, though at none in a Mo or W dichalcogenide.", "definitions": "A defect counts as named while its guests stay near their sites and no other atom leaves its own by most of a bond. Other defects of the same atoms, such as swaps, weren't searched in full. Charge transition levels are thermodynamic, between the lowest shapes and spins found at each charge, and include the weakly screened energy of charging a sheet in vacuum. Of the band gaps, only the screened hybrid's and G₀W₀'s have that energy too, so a level just beyond another method's edge (a negative depth) can be inside a free sheet's gap. The screened hybrid's depths can be a few tenths of an eV too large, as its gap is mostly wider than G₀W₀'s and lacks spin–orbit coupling. A substrate or a dielectric would narrow the gap, and make donors and acceptors shallower. A carrier spreads over the cell if its mean weight on the outer half of the atoms is over 60% of that on all. A charge that is only such a carrier isn't counted, and a method that doesn't hold a charge has no value for its levels. A defect that is positive at mid-gap acts as a donor, and one that is negative as an acceptor, while a neutral one may still be a deep trap. There two charges are given where a level lies within 0.1 eV, and a neutral defect's spread carrier counts as given up. The screening length is 2π times the in-plane polarisability. One-electron levels are Kohn–Sham eigenvalues above that method's valence band, aligned by the far atoms with no charge correction. They're among the ten bands on either side of the last filled one, less those that spread over the cell. Without spin or spin–orbit coupling each holds two electrons. HSE06's solid reservoirs have r²SCAN+rVV10's cells, which are scaled to its own minimum unless they hold layers, chains or molecules. In a limit that is rich in one of the host's elements, the monolayer sets the other's, and no further compound is considered. A method in which the monolayer is unstable against its elements has no such limits. Heights count from the bent sheet, and nearest atoms are in Å from the defect's middle, with z along the normal. Moments are Hirshfeld's. A small v is a vacancy.", "notes": ["HSE06 suits metals poorly, so its formation energies that rest on metallic Pt are less sure, though the levels don't rest on that. In HSE06, r²SCAN+rVV10 and rev-vdW-DF2 that metal has a cohesion of about 4.9, 6.1 and 5.9 eV an atom.", "At the charge +2, r²SCAN+rVV10 didn't hold a further hole at the defect.", "At the charge -2, r²SCAN+rVV10 didn't hold a further electron at the defect."], "host_values": {"lattice_constants_Å": {"HSE06": [3.692], "r²SCAN+rVV10": [3.684], "rev-vdW-DF2": [3.719]}, "bonds_in_HSE06_Å": {"Pt–Se": [2.5]}, "band_gap_eV": {"HSE06": 1.98, "screened hybrid": 2.47, "r²SCAN+rVV10": 1.57, "rev-vdW-DF2": 1.3, "r²SCAN+rVV10 with spin–orbit coupling": 1.4, "G₀W₀ from r²SCAN, on HSE06's structure": 2.35}, "valence_band_from_the_vacuum_eV": {"HSE06": -6.13, "screened hybrid": -6.44, "r²SCAN+rVV10": -5.95, "rev-vdW-DF2": -5.86, "r²SCAN+rVV10 with spin–orbit coupling": -5.75}, "static_screening_length_in_r²SCAN+rVV10_Å": 45.9, "formation_energy_eV_per_formula_unit": {"HSE06": -1.55, "r²SCAN+rVV10": -1.06, "rev-vdW-DF2": -0.88}}, "formation_energy_when_neutral_eV": {"caution": "Some of these results are doubtful; see the notes after them.", "from solid Bi (R-3m) and fcc Pt": {"HSE06": 1.51, "r²SCAN+rVV10": 1.04, "rev-vdW-DF2": 0.93}, "on the two limits": "They are lower bounds, since a guest's own compounds with the host's elements may form first, which can raise them by several eV.", "Pt-rich, with Bi from solid Bi (R-3m)": {"HSE06": 1.51, "r²SCAN+rVV10": 1.04, "rev-vdW-DF2": 0.93}, "Se-rich, with Bi from solid Bi (R-3m)": {"HSE06": -0.04, "r²SCAN+rVV10": -0.03, "rev-vdW-DF2": 0.05}, "notes_on_the_results": {"caution": ["The defect overlaps its images, so this value depends on the cell's size. In r²SCAN+rVV10 it moves by +0.19 eV from Γ to the zone's boundary."]}}, "charge_with_the_Fermi_level_at_mid_gap": {"HSE06": "0", "screened hybrid": "0", "r²SCAN+rVV10": "0", "rev-vdW-DF2": "0"}, "charges_stable_within_the_gap": {"HSE06": [1, 0, -1], "screened hybrid": [1, 0, -1]}, "charge_transition_levels": [{"transition": "(+1/0)", "from_the_vacuum_eV": {"HSE06": -5.64, "screened hybrid": -5.65, "r²SCAN+rVV10": -5.62, "rev-vdW-DF2": -5.66, "r²SCAN+rVV10 with spin–orbit coupling": -5.59}, "above_the_valence_band_eV": {"HSE06": 0.49, "screened hybrid": 0.79, "r²SCAN+rVV10": 0.33, "rev-vdW-DF2": 0.2, "r²SCAN+rVV10 with spin–orbit coupling": 0.16}, "below_the_conduction_band_eV": {"HSE06": 1.49, "screened hybrid": 1.68, "r²SCAN+rVV10": 1.25, "rev-vdW-DF2": 1.1, "r²SCAN+rVV10 with spin–orbit coupling": 1.24}}, {"transition": "(0/-1)", "from_the_vacuum_eV": {"HSE06": -4.66, "screened hybrid": -4.63, "r²SCAN+rVV10": -4.62, "rev-vdW-DF2": -4.71, "r²SCAN+rVV10 with spin–orbit coupling": -4.6}, "above_the_valence_band_eV": {"HSE06": 1.48, "screened hybrid": 1.81, "r²SCAN+rVV10": 1.33, "rev-vdW-DF2": 1.15, "r²SCAN+rVV10 with spin–orbit coupling": 1.16}, "below_the_conduction_band_eV": {"HSE06": 0.5, "screened hybrid": 0.67, "r²SCAN+rVV10": 0.24, "rev-vdW-DF2": 0.16, "r²SCAN+rVV10 with spin–orbit coupling": 0.24}}], "agreement_of_the_methods": "HSE06, r²SCAN+rVV10 and rev-vdW-DF2 agree on the sign of the formation energy from the elements, and span 0.58 eV, or 38% of the largest. HSE06, screened hybrid, r²SCAN+rVV10 and rev-vdW-DF2 agree on its charge at mid-gap. From the vacuum, the 4 functionals' (+1/0) levels span 0.04 eV, or 2% of HSE06's gap. From the vacuum, the 4 functionals' (0/-1) levels span 0.09 eV, or 5% of HSE06's gap.", "states": [{"charge": 1, "method": "HSE06", "net_spin_μB": 0, "structure": "One Bi lies on a site of Pt, with 6 Se at 2.74 Å.", "Bader_charges_e": ["Bi +1.21"], "one_electron_levels_in_the_gap_eV": {"HSE06": ["1.02: empty, 74% on Se, 15% on Pt, 11% on Bi"], "r²SCAN+rVV10 with spin–orbit coupling": ["0.50 (×2): empty"]}, "charge_correction_eV": 0.75, "nearest_atoms": ["Bi 0.00 0.00 0.00", "Se 0.00 -2.35 -1.42", "Se 0.00 2.35 1.42", "Se 2.03 1.18 -1.42", "Se 2.03 -1.17 1.42", "Se -2.03 -1.17 1.42", "Se -2.04 1.18 -1.42", "Pt -1.86 3.22 0.00", "Pt 1.86 -3.22 0.00", "Pt 3.72 0.00 0.00", "Pt 1.86 3.22 0.00", "Pt -1.86 -3.22 0.00", "Pt -3.72 0.00 0.00"]}, {"charge": 0, "method": "HSE06", "net_spin_μB": 1, "structure": "One Bi lies on a site of Pt, with 6 Se at 2.80 Å.", "largest_moments_μB": ["Se 0.14", "Se 0.14", "Se 0.14", "Se 0.14", "Se 0.13", "Se 0.13", "Bi 0.06"], "Bader_charges_e": ["Bi +1.21"], "one_electron_levels_in_the_gap_eV": {"HSE06": ["0.65: up, filled, 75% on Se, 15% on Pt, 10% on Bi", "1.30: down, empty, 75% on Se, 15% on Pt, 10% on Bi"], "r²SCAN+rVV10 with spin–orbit coupling": ["0.53: filled", "0.81: empty"]}, "nearest_atoms": ["Bi 0.00 0.00 0.01", "Se 0.00 -2.39 -1.45", "Se 2.07 1.20 -1.45", "Se -2.07 1.20 -1.45", "Se -2.08 -1.20 1.45", "Se 0.00 2.40 1.45", "Se 2.08 -1.20 1.45", "Pt -1.87 3.23 0.00", "Pt 1.87 -3.23 0.00", "Pt 3.73 0.00 0.00", "Pt 1.87 3.23 0.00", "Pt -1.87 -3.23 0.00", "Pt -3.73 0.00 0.00"]}, {"charge": -1, "method": "HSE06", "net_spin_μB": 0, "structure": "One Bi lies on a site of Pt, with 6 Se at 2.85 Å.", "Bader_charges_e": ["Bi +1.22"], "one_electron_levels_in_the_gap_eV": {"HSE06": ["0.96: filled, 76% on Se, 14% on Pt, 9% on Bi"], "r²SCAN+rVV10 with spin–orbit coupling": ["0.10 (×2): filled", "0.81 (×2): filled"]}, "charge_correction_eV": 0.77, "nearest_atoms": ["Bi 0.00 0.00 0.04", "Se 2.10 1.21 -1.47", "Se 0.01 -2.42 -1.47", "Se -2.10 1.21 -1.47", "Se 2.13 -1.23 1.50", "Se -2.12 -1.23 1.51", "Se 0.01 2.46 1.51", "Pt -1.87 3.24 0.01", "Pt -3.74 0.00 0.01", "Pt 1.88 -3.24 0.01", "Pt 3.75 0.00 0.01", "Pt 1.88 3.24 0.01", "Pt -1.87 -3.24 0.01"]}], "run_times": ["r²SCAN+rVV10 single point in our DFT code (36 atoms): 16 s on 4 vCPUs (AMD EPYC).", "r²SCAN+rVV10 rough relaxations of the search, up to eight in turn, in our DFT code, 13 runs (36 atoms): 62 to 1,236 s each on 4 vCPUs (AMD EPYC 9755).", "relaxations with a learned potential, and not DFT (36 atoms): 10 s on one shared H100.", "r²SCAN+rVV10 single point in our DFT code, 5 runs (75 atoms): 33 to 169 s each on 16 vCPUs (AMD EPYC, AMD EPYC 9755).", "r²SCAN+rVV10 relaxation in our DFT code, 6 runs (75 atoms): 103 to 259 s each on 16 vCPUs (AMD EPYC 9755, Intel Xeon 6975P-C).", "HSE06 single point in our DFT code (75 atoms): 15 s on one H200.", "HSE06 relaxation in our DFT code, 7 runs (75 atoms): 11 to 19 s each on one H100.", "HSE06 search for a lower electronic state in our DFT code, 3 runs (75 atoms): 27 to 34 s each on one H100.", "r²SCAN+rVV10 search for a lower electronic state in our DFT code, 3 runs (75 atoms): 337 to 859 s each on 16 vCPUs (AMD EPYC 9755).", "screened hybrid single point in our DFT code (75 atoms): 23 s on one H200.", "screened hybrid single point with a search for a lower electronic state in our DFT code, 3 runs (75 atoms): 39 to 81 s each on one H100.", "rev-vdW-DF2 single point in our DFT code (75 atoms): 21 s on 16 vCPUs (AMD EPYC).", "rev-vdW-DF2 relaxation with a search for a lower electronic state in our DFT code, 3 runs (75 atoms): 83 to 185 s each on 16 vCPUs (AMD EPYC 9755).", "r²SCAN+rVV10 spin–orbit single point in our DFT code (75 atoms): 12 s on one H100.", "r²SCAN+rVV10 spin–orbit single point with a search for a lower electronic state in our DFT code, 3 runs (75 atoms): 19 to 30 s each on one H100."]}